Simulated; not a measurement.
{"title": "Selective deposition: Ru(tmm)(CO)₃ [tricarbonyl(trimethylenemethane)ruthenium] on a layer of the inhibitor SiMe₂(nBu)(NMe₂) [butyl(dimethylamino)dimethylsilane] on bare Cu(111)", "layer": {"each_molecule_binds_by": "SiMe₂(nBu)(NMe₂) → SiC₈H₂₀N* + ½ H₂", "molecules_in_the_full_cell": 2, "molecules_per_nm2": 1.3, "note": "The layer is taken as given here, whether or not it would form and last at a process's temperature."}, "notation": "A star marks what is bound to the surface, and an inhibitor's group is written as its formula in square brackets.", "series": [{"series": "Selective deposition: Ru(tmm)(CO)₃ [tricarbonyl(trimethylenemethane)ruthenium] on a layer of SiMe₂(nBu)(NMe₂) [butyl(dimethylamino)dimethylsilane] on each surface", "what_changes": "the surface"}, {"series": "Selective deposition: each precursor on a layer of SiMe₂(nBu)(NMe₂) [butyl(dimethylamino)dimethylsilane] on bare Cu(111)", "what_changes": "the precursor"}, {"series": "Selective deposition: Ru(tmm)(CO)₃ [tricarbonyl(trimethylenemethane)ruthenium] on a layer of each inhibitor on bare Cu(111)", "what_changes": "the inhibitor"}], "method": {"slab": "The slab was cut from the bulk crystal, with 4 atomic layers. The lowest 2 are held at the bulk's places. Its pattern was then repeated in a wider cell. Learned potentials proposed the layer's packing. For this record DFT relaxed all but the 54 held atoms of the slab's 168 (Cu₁₀₈Si₂C₁₆H₄₀N₂), in a periodic cell of 13.08 by 13.08 Å at 120° (1.48 nm²) that is 27.5 Å high. Those atoms and that height are the full layer's.", "dft": "Plane-wave PAW DFT, with a cutoff of 540 eV (around which the plane waves fade out), a 2×2 mesh of k-points shifted from Γ by 0.5 and 0.5 of a step, Gaussian smearing of 0.2 eV and a dipole correction. Each gas is one molecule in a box, at the same cutoff. Structures were converged on r²SCAN+rVV10's own forces, to 0.05 eV/Å, or at worst 0.1, unless a doubt says otherwise, by our optimiser, in which a learned potential only chooses the next point. Each energy is then a single point with a search for lower electronic states, magnetic ones included. The values in optB88-vdW and rev-vdW-DF2 are such single points on r²SCAN+rVV10's structures, and not those methods' own minima or saddles.", "search": "The structures were proposed by the potential PET-MAD (PET-MAD-S 1.6, learned from r²SCAN without spin), with D3(BJ) added. For binding, the whole precursor was dropped on the layer from up to 32 starts, and the lowest were briefly annealed with the layer. A reaction's own start counts as bound too, unless the potential's way in to it has a hump that would hinder it. A lower start behind such a hump is noted, or listed as a reaction if it binds by over 1.8 eV. Each search's energies count from the lowest, in DFT, of a few forms of the layer alone, among them any lower one that it had itself made. These reactions were searched, unless a note says otherwise: up to three sorts with the face itself, at the roomiest places that the layer leaves, and the likeliest of a few sorts of attack on the inhibitor. For each, the precursor was lowered into the layer from up to 32 starts, held with its bonds half made, and annealed. The lowest structures were climbed to saddles, or scanned along those bonds. Where the top was low, the precursor was also drawn back out by stages, to look for a higher point on its way in. DFT then converged the best path's top and its products, but didn't follow the path between them. A saddle has a negative curvature in DFT along the reacting bonds, and may have soft unstable motions besides. Where none was reached, the top is a structure that springs held, without the springs' energy, which can lie above or below the true saddle. Where the way in has a top too, the values are for the one whose free energy at 500 K is estimated to be higher, and each rate takes whichever is higher by its own method and temperature. A second learned potential also annealed some of the best structures, and its structure is used where DFT found that clearly lower. A lower pose or path, or another reaction altogether, may exist.", "states": "All of these are r²SCAN+rVV10's, unless a key names another method. An atom's number is its place in the cell, and a bonded neighbour is any atom within about 1.3 times the sum of the covalent radii, which at a saddle can be a mere contact. Energies count from the surface before the step, with any arriving gas far away. The dipole is the whole cell's, and is positive where its positive end is on top. The room above a site is the mean distance to the inhibitors' nearest heavy atom from points 1.5, 3 and 4.5 Å above it, each counted up to 6 Å. Positions are those of the precursor and the atoms that hold it, with the vacuum along +z.", "rates": "Rates are by transition-state theory, from each named method's energies on r²SCAN+rVV10's structures, with a value for each temperature. The spread is the range of the methods' logarithms. rev-vdW-DF2 and optB88-vdW are close kin, so their agreement shows little. Gases are ideal, with their translation, rigid rotation, symmetry number and spin. Estimated vibrations come from a rule of ours, which turns a gas's rigid motions into soft vibrations and is fitted to calculated ones, so their prefactors are only typical ones. On 919 calculated states, most of them outside that fit, it misses the free energy's thermal part by 12% on average (about 13-fold in a rate at 280 °C), and by far more with bulky ligands, so it's shifted to match a like calculated state where there is one. For a bulky precursor that is bonded or reacting on an insulator's layer, that shift instead comes from fits of ours to how tightly its structure is held, made on about 4,000 calculated states. With each face left out in turn, they miss those states' thermal part by 5% on average (about threefold in a rate at 250 °C). They're less sure in the most crowded states, and at a top that is no saddle. On a conductor's layer the same fits are used, and are less sure, since they were made on insulators. They're corrected there by half of their mean miss on the clean face, for that precursor or else for others. Every site is taken to cover 0.2 nm², to match the calculated one, to ignore its neighbours and to trap each molecule that strikes it while it's empty. Desorption follows from that by detailed balance. “At once” marks a constant over kT/h, about 10¹³ s⁻¹, where this theory fails and no spread is given. A reaction's rate is how fast an unreacted site is converted for good, if that were its only reaction. A product can fall back until its by-product leaves, or until a further step uses it up, which is assumed to take a second. Only the time that a site spends unreacted is counted, so a rate can exceed that step's. The rate includes the wait for a molecule, so it can't exceed the collisions, and methods that all reach that limit may still differ on the barrier. Tunnelling, other conformers and a weakly bound molecule's free gliding are left out, so the spread isn't the whole error. These are single steps on an ideal face, and not rates of growth."}, "known_errors": ["This method's transition states missed our check against measurements: r²SCAN+rVV10 put 18 of 19, mostly of small molecules on silicon and metals, lower against the gas than experiments do, and was off by 0.38 eV on average (76% of their mean size, or 3.7 decades in a rate at 250 °C), and rev-vdW-DF2 by 0.30 eV (59%). A second check judged r²SCAN+rVV10's mean errors by pass marks that we fixed beforehand. Its measurements are mostly of small molecules, and its desorptions mostly of weakly bound ones, near 200 K. The 55 free-energy barriers to desorption from metals were 22% off, mostly too high, which passes, but is no better than guessing one value for all (rev-vdW-DF2 was 30% off, mostly too low, and misses). Without Au and Ag r²SCAN+rVV10's error is 32%, which would miss. The 31 on bare oxides and graphite were 18% off, which passes (rev-vdW-DF2 was 29% off, and misses). The 20 prefactors of desorption were 1.5 decades off, mostly too high, which only just passes, but is no better than guessing one value for all. The 16 free-energy barriers to a first reaction on metals were 26% off, mostly too low, which misses (rev-vdW-DF2 was 26% off, mostly too low, and misses). The 14 free-energy barriers to a layer's decomposition on metals were 51% off, mostly too high, which misses, and is no better than guessing one value for all (rev-vdW-DF2 was 50% off, and misses). The worst was four times too high, in a perfect layer that left its fragments no free site, and 3 more layers gave no value. The 10 chances that a precursor reacts at a collision were 4.2 decades off, too high in 8, which misses, and is no better than guessing one value for all (rev-vdW-DF2 was 4.0 decades off, too high in 8, and misses). About half of those references are our estimates from the dose that saturates a face, whereas the calculation is for its best site. The 12 chances that H₂ or CH₄ reacts at a collision with a metal were 1.6 decades off, too high in 12, which passes (rev-vdW-DF2 was 1.0 decades off, too high in 10, and passes). The 43 full layers' densities were 27% off, which misses. On metals the outcome was right for 42 of 43 molecules that react on heating, and 18 of 27 that leave whole, which misses. Another 5 of its slowest cases hadn't ended. No rate was checked for a precursor of Mo, Ru or Hf, on a native oxide, or for any precursor on a layer.", "The layer is one packing in a small periodic cell, on an ideal slab, and a missing molecule repeats in every cell. A real layer has a range of gaps, and boundaries and dirt, and can spread aside to make room. A co-reactant can also change it, as by hydrolysing a silane's remaining ligands. So these numbers don't say whether a real film grows. No barrier in a layer has been checked against a measurement.", "Forty cases on layers were searched again, from another seed and with twice the effort. In r²SCAN+rVV10, 76 bound states moved by 0.06 eV on average (5% of the binding), and three were lower by 0.2 to 0.9 eV. 126 reactions' tops moved by 0.15 eV (13% of their mean distance from the gas's level): 12 were lower by 0.2 to 1.3 eV, and 14 higher by 0.2 to 1.0. So the fastest rate at 250 °C moved over a hundredfold on 17 of 75 faces. Both searches share their potentials and their rules for sites, and can miss the same path.", "Outside the rates, energies are electronic ones, extrapolated to no smearing, with no zero-point, thermal or entropy terms and no spin–orbit coupling. They hold for this slab and coverage, and the slab's size wasn't varied for this case.", "These are calculated steps on ideal slabs, and no forecast of whether or where a film grows, even where the methods agree. A rule that we built on such steps called 22 of 50 published cases of selective deposition rightly (44%), where always saying “no selectivity” gets 25."], "on_the_full_layer": {"the_layer_alone": {"room_above_the_roomiest_site_Å": 4.4, "work_function_eV": 3.42, "dipole_e_Å": 1.25}, "binding": {"value": {"quantity": "adsorption energy of the whole precursor, which is negative where it binds", "eV": {"r²SCAN+rVV10": -0.72, "optB88-vdW": -0.84, "rev-vdW-DF2": -0.57}, "agreement": "The slab's 3 methods with dispersion agree on the sign, and span 0.27 eV, or 38% of r²SCAN+rVV10's value."}, "held_by": "no bond or hydrogen bond, going by distances", "shortest_distances_Å": {"its H to the face's Cu": 2.85}, "height_of_its_Ru_above_the_undisturbed_layer's_highest_heavy_atom_Å": 0.9, "bader_charge_of_the_bound_molecule_e": -0.05}, "reactions": [{"sort": "scission of its Ru–CO bond", "equation": "Ru(tmm)(CO)₃ → Ru(tmm)(CO)₂* + CO*"}, {"sort": "scission of its Ru–tmm bond", "equation": "Ru(tmm)(CO)₃ → Ru(CO)₃* + tmm*", "outcome": "Its products didn't keep their bonds as DFT relaxed them."}], "not_searched": ["No attack on the inhibitor was searched, since none of the usual sorts suits it and this precursor.", "The clean face's reaction Ru(tmm)(CO)₃ → C₇H₅O₃Ru* + H*, by C–H scission wasn't searched here."], "rates": {"celsius": [150, 250, 350], "gas_pressure_Pa": 10, "log10_collisions_with_a_site_per_second": [4.2, 4.2, 4.1], "the_whole_molecule": {"vibrations": "estimated", "entropy_of_adsorption_J_per_mol_K_at_250_C_and_1_bar": -184, "desorption": {"log10_prefactor_per_second_at_250_C": 17.6, "arrhenius_activation_energy_eV_at_250_C": {"r²SCAN+rVV10": 0.61, "optB88-vdW": 0.73}, "log10_rate_constant_per_second": {"r²SCAN+rVV10": [10.3, 11.7, 12.6], "rev-vdW-DF2": [12.0, "at once", "at once"], "optB88-vdW": [8.9, 10.5, 11.6], "spread": [3.1, null, null]}}, "log10_share_of_sites_taken_if_it_did_not_react": {"r²SCAN+rVV10": [-6.0, -7.5, -8.5], "rev-vdW-DF2": [-7.8, -8.9, -9.7], "optB88-vdW": [-4.6, -6.4, -7.5], "spread": [3.2, 2.5, 2.2]}}, "reactions": [{"equation": "Ru(tmm)(CO)₃ → Ru(tmm)(CO)₂* + CO*"}]}}, "on_the_layer_with_one_molecule_missing": {"the_layer_alone": {"room_above_the_roomiest_site_Å": 5.2, "work_function_eV": 3.94, "dipole_e_Å": 0.83}, "binding": {"value": {"quantity": "adsorption energy of the whole precursor, which is negative where it binds", "eV": {"r²SCAN+rVV10": -1.19, "optB88-vdW": -0.65, "rev-vdW-DF2": -0.58}, "agreement": "The slab's 3 methods with dispersion agree on the sign, and span 0.61 eV, or 51% of r²SCAN+rVV10's value."}, "held_by": "bonding of its C to the face's Cu and bonding of its Ru to the face's Cu", "shortest_distances_Å": {"its C to the face's Cu": 2.11}, "height_of_its_Ru_above_the_undisturbed_layer's_highest_heavy_atom_Å": -2.2, "bader_charge_of_the_bound_molecule_e": -0.73}, "reactions": [{"sort": "scission of its Ru–CO bond", "equation": "Ru(tmm)(CO)₃ → Ru(tmm)(CO)₂* + CO*"}], "not_searched": ["No further reaction was searched, since in the learned potential the precursor reacts freely with the face itself."], "rates": {"celsius": [150, 250, 350], "gas_pressure_Pa": 10, "log10_collisions_with_a_site_per_second": [4.2, 4.2, 4.1], "the_whole_molecule": {"vibrations": "estimated", "entropy_of_adsorption_J_per_mol_K_at_250_C_and_1_bar": -196, "desorption": {"log10_prefactor_per_second_at_250_C": 18.2, "arrhenius_activation_energy_eV_at_250_C": {"r²SCAN+rVV10": 1.12, "optB88-vdW": 0.58}, "log10_rate_constant_per_second": {"r²SCAN+rVV10": [4.8, 7.4, 9.1], "rev-vdW-DF2": [12.1, "at once", "at once"], "optB88-vdW": [11.3, 12.6, "at once"], "spread": [7.3, null, null]}}, "log10_share_of_sites_taken_if_it_did_not_react": {"r²SCAN+rVV10": [-0.7, -3.2, -5.0], "rev-vdW-DF2": [-7.9, -9.1, -9.9], "optB88-vdW": [-7.1, -8.5, -9.4], "spread": [7.2, 5.9, 4.9]}}, "reactions": [{"equation": "Ru(tmm)(CO)₃ → Ru(tmm)(CO)₂* + CO*"}]}}, "run_times": ["annealing of the layer with the learned potential PET-MAD and D3(BJ), 2 runs (138 to 168 atoms): 438 to 569 s each on 16 vCPUs (AMD EPYC).", "search for the precursor's poses on the layer with the learned potential PET-MAD and D3(BJ), 2 runs (155 to 185 atoms): 991 to 1,119 s each on 16 vCPUs (AMD EPYC).", "search for the precursor's reaction in the layer with the learned potential PET-MAD and D3(BJ), 3 runs (155 to 185 atoms): 2,690 to 4,926 s each on 16 vCPUs (AMD EPYC, Intel Xeon).", "r²SCAN+rVV10 relaxation of a molecule in the DFT code, with the learned potential PET-MAD choosing the steps (17 atoms): 42 s on 8 vCPUs (AMD EPYC).", "r²SCAN+rVV10 single point of a molecule in the DFT code, with a search for lower electronic states (17 atoms): 45 s on 8 vCPUs (AMD EPYC).", "r²SCAN+rVV10 relaxation, with the learned potential PET-MAD choosing the steps, 14 runs (138 to 185 atoms): 73 to 1,669 s each on 16 vCPUs (AMD EPYC, Intel Xeon).", "anneals by molecular dynamics, and relaxations with a learned potential, and not DFT, 6 runs (155 to 185 atoms): 149 to 222 s each on one shared H100.", "a run of the DFT code that needed more memory, 14 runs (185 atoms): 809 to 5,347 s each on 16 vCPUs (AMD EPYC, Intel Xeon).", "r²SCAN+rVV10 single point, with a search for lower electronic states, 4 runs (185 atoms): 872 to 2,164 s each on 32 vCPUs (AMD EPYC, Intel Xeon).", "r²SCAN+rVV10 single point, with a search for lower electronic states, 6 runs (138 to 185 atoms): 997 to 4,564 s each on 16 vCPUs (AMD EPYC, Intel Xeon).", "r²SCAN+rVV10 held relaxation, with the learned potential PET-MAD choosing the steps (185 atoms): 1,387 s on 16 vCPUs (Intel Xeon).", "r²SCAN+rVV10 search for a saddle in the DFT code, with the learned potential PET-MAD choosing the steps, 4 runs (155 to 185 atoms): 406 to 3,075 s each on 16 vCPUs (AMD EPYC, Intel Xeon).", "rev-vdW-DF2 single point, with a search for lower electronic states, 5 runs (138 to 168 atoms): 513 to 1,348 s each on 16 vCPUs (AMD EPYC).", "optB88-vdW single point, with a search for lower electronic states, 5 runs (138 to 168 atoms): 683 to 1,607 s each on 16 vCPUs (AMD EPYC, Intel Xeon).", "rev-vdW-DF2 single point of a molecule in the DFT code, with a search for lower electronic states (17 atoms): 36 s on 8 vCPUs (AMD EPYC).", "optB88-vdW single point of a molecule in the DFT code, with a search for lower electronic states (17 atoms): 38 s on 8 vCPUs (AMD EPYC).", "rev-vdW-DF2 single point, with a search for lower electronic states, 5 runs (185 atoms): 495 to 1,386 s each on 32 vCPUs (AMD EPYC, Intel Xeon).", "optB88-vdW single point, with a search for lower electronic states, 5 runs (185 atoms): 490 to 1,239 s each on 32 vCPUs (AMD EPYC, Intel Xeon)."]}